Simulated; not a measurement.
{"property": "hyperfine couplings of a paramagnetic defect, as ESR and ENDOR would see them", "host": "crystalline InGaZnO₄, with Ga and Zn ordered in rows", "formula": "InGaZnO4", "defect": "Li on a site of Zn next to Li on a site of Zn", "symbol": "Li_Zn–Li_Zn", "charge": -1, "spin_S": "1/2", "method": "Every coupling is calculated by DFT, and not measured, in the plane-wave PAW program VASP 6.6.1 (a patched build), with the tensors as in Szász, Hornos, Marsman and Gali (Phys. Rev. B 88, 075202). Each is under its method's name: the screened hybrid HSE06; DD-PBE0, an unscreened hybrid with a share of 1/ε∞ = 0.247 of exact exchange (with ε∞ from r²SCAN in our DFT code); the meta-GGA r²SCAN; or the GGA PBEsol. With less exact exchange a trapped carrier tends to spread further. The cell has 168 sites, on r²SCAN's lattice from our DFT code, with the Γ point alone, a cutoff of 435 eV and the PAW files Ga_d_GW, In_d, Li_sv_GW, O and Zn_GW. The starting structure and the spin came from an earlier search over sites, shapes and spins, in r²SCAN and HSE06 in our DFT code. HSE06 relaxed it at that spin, aiming at forces under 0.05 eV/Å. Each method was then made self-consistent at that one structure and spin, from HSE06's orbitals. The contact term includes VASP's perturbative term for the core's polarisation at O, which VASP finds with a GGA's potential in every method. It leaves out the frozen core's polarisation at Ga, In and Zn. The calculation is scalar-relativistic, with no spin–orbit coupling, and so has no g shift and no orbital term. It has no vibrations either. Nuclear spins, moments and abundances are from EasySpin's table, after Stone (IAEA INDC(NDS)-0658 and 0650). For Zn the quadrupole moment is from Stone's later table (INDC(NDS)-0833).", "lab_check": "For nuclei other than transition-metal guests' own, the method passed its check against 73 measured couplings of 45 centres: HSE06's median error in a coupling's size was 7%, with 65 within 30%. DD-PBE0's was 7%, r²SCAN's 10% and PBEsol's 19%. HSE06's median error in 16 measured quadrupole couplings' sizes was 8%, and 58 of 71 centres had the point group of their source's model. Signs weren't checked, and many of the measured values were read from abstracts or from others' tables. Another 8 measured centres have no finished calculation.", "known_error": "In tests in HSE06 on a few centres, the largest coupling of the atom with the most spin changed by up to 7% in a cell twice as large (5 centres, in SiC, AlN, Si₃N₄ and HfO₂), by up to 3% with a higher cutoff and finer grids (9 centres), and by under 1% when relaxed further (10). In the first two of those tests, weaker couplings changed by up to 11% and 6%. All of those were at the Γ point. For five more centres in smaller cells of InGaZnO₄, In₂O₃ and ZnO, three of them at a mean-value point, the higher cutoff and finer grids changed none by over 4%. In narrower gaps the spin reaches further, and the errors are larger: for Se⁺ in Si, in PBEsol, 512 sites on a mesh changed the nearest Si's coupling by about 20%, and a weaker one by over a factor of two. Each PAW file was tested on a few small radicals or free ions, against all-electron X2C in PySCF in the same functional, with the coupling's operator by our own code. Each isotope below has VASP's error in a for the worst test with s-like spin, and for the worst with pure p or d spin, whose a comes from polarisation alone, where there was such a test. Those errors are percentages of the all-electron HSE06 value, and a positive one lies on the side away from zero. With p or d spin, much of r²SCAN's and PBEsol's difference from HSE06 in a is this error in the core's treatment, so b and the atoms' spins compare the functionals more fairly. The field gradients weren't tested in that way. Quadrupole couplings of B, Zn, Ga, Ge and In may be somewhat off. Searching 61 defects again, with three times the random moves, found a lower state at 7 of their 183 stable charges (4%).", "definitions": "Couplings are for H = S·A·I, with the state's whole spin S, and include the sign of the isotope's magnetic moment. The isotropic part a is the contact term. The axial part b is half of the dipolar principal value of largest size, so an axial tensor has a + 2b along its axis and a − b across it. At g = 2, 28.0 MHz splits a line by 1 mT. Vzz is the electric field gradient's principal value of largest size, and η is |Vxx − Vyy|/|Vzz|. In the methods other than HSE06, b and Vzz are from the principal values whose axes lie nearest to HSE06's. An atom's spin is the net spin, in electrons, of all the space that is nearer to it than to any other atom, so a vacancy's is shared among its neighbours. The parts by angular momentum are those within its PAW sphere, which misses much of a diffuse orbital and can take in some of a neighbour's. Places are in Å from the defect's middle. They and the axes are in the Cartesian frame of the primitive cell below. A small v is a vacancy.", "notes": ["The quadrupole coupling of Li may be somewhat too large. "], "structure_in_HSE06": {"in_words": "One Li lies on a 5-fold site of Zn, with 5 O at 1.95 to 2.37 Å. One Li lies on a 5-fold site of Zn, with 5 O at 1.95 to 2.38 Å. Those two atoms are 3.38 Å apart.", "atoms_as_element_x_y_z_spin": ["Li 0.85 -1.46 0.00 0.00", "Li -0.85 1.46 0.00 0.00", "O -0.82 1.43 -1.95 0.02", "O 0.83 -1.43 -1.95 0.02", "O -0.72 3.38 0.45 0.00", "O 2.57 -2.32 0.45 0.00", "O -2.53 0.44 0.32 0.00", "O -0.88 -2.41 0.31 0.00", "O 0.93 0.53 0.14 0.87", "O 0.93 -1.29 2.36 0.02", "O -0.65 1.45 2.37 0.02"]}, "spin_on_all_atoms_by_element": {"HSE06": {"Ga": -0.01, "In": 0.0, "Li": -0.01, "O": 1.02, "Zn": 0.0}, "DD-PBE0": {"Ga": -0.01, "In": 0.0, "Li": -0.01, "O": 1.02, "Zn": 0.0}, "r²SCAN": {"Ga": -0.02, "In": 0.0, "Li": -0.01, "O": 1.02, "Zn": 0.01}, "PBEsol": {"Ga": -0.01, "In": 0.0, "Li": -0.01, "O": 1.0, "Zn": 0.01}}, "isotopes": {"⁷Li": {"I": "3/2", "γ/2π_MHz/T": 16.548, "Q_barn": -0.04, "natural_abundance_percent": 92.41, "tests_on_radicals": {"with s-like spin": {"all_electron_a_in_HSE06_MHz": 385, "VASP's_error_percent": {"HSE06": -5, "r²SCAN": -7, "PBEsol": -4}}}}, "¹⁷O": {"I": "5/2", "γ/2π_MHz/T": -5.774, "Q_barn": -0.0256, "natural_abundance_percent": 0.038, "tests_on_radicals": {"with s-like spin": {"all_electron_a_in_HSE06_MHz": -275, "VASP's_error_percent": {"HSE06": 3, "r²SCAN": 15, "PBEsol": 6}}, "with pure p spin": {"all_electron_a_in_HSE06_MHz": -58.8, "VASP's_error_percent": {"HSE06": 5, "r²SCAN": 69, "PBEsol": 19}}, "VASP's_error_in_b_in_HSE06_percent": 2}}, "⁶⁹Ga": {"I": "3/2", "γ/2π_MHz/T": 10.248, "Q_barn": 0.171, "natural_abundance_percent": 60.108, "tests_on_radicals": {"with s-like spin": {"all_electron_a_in_HSE06_MHz": 1783, "VASP's_error_percent": {"HSE06": -1, "r²SCAN": -3, "PBEsol": 0}}, "with pure p spin": {"all_electron_a_in_HSE06_MHz": -310, "VASP's_error_percent": {"HSE06": 22, "r²SCAN": 31, "PBEsol": 5}}, "VASP's_error_in_b_in_HSE06_percent": -2}}, "¹¹⁵In": {"I": "9/2", "γ/2π_MHz/T": 9.386, "Q_barn": 0.77, "natural_abundance_percent": 95.71, "tests_on_radicals": {"with s-like spin": {"all_electron_a_in_HSE06_MHz": 3007, "VASP's_error_percent": {"HSE06": -3, "r²SCAN": 0, "PBEsol": 1}}, "with pure p spin": {"all_electron_a_in_HSE06_MHz": -489, "VASP's_error_percent": {"HSE06": -3, "r²SCAN": 2, "PBEsol": -2}}, "VASP's_error_in_b_in_HSE06_percent": 0}}, "⁶⁷Zn": {"I": "5/2", "γ/2π_MHz/T": 2.669, "Q_barn": 0.122, "natural_abundance_percent": 4.1, "tests_on_radicals": {"with s-like spin": {"all_electron_a_in_HSE06_MHz": 577, "VASP's_error_percent": {"HSE06": -2, "r²SCAN": -1, "PBEsol": 0}}, "VASP's_error_in_b_in_HSE06_percent": 3}}}, "about_the_shells": "No symmetry was imposed on the runs. The approximate point group has those of the crystal's operations that keep the nearby atoms within 0.07 Å (0.2 Å in a flexible network, if its bonds match), and the main spins and their couplings within 15%, in HSE06 or on a mesh if one was run. Spins and tensors are averaged over it, since the supercell and its k-point often have less symmetry than the defect. Where they split like nuclei by more than that, the group found is too low. A shell is the nuclei of one element that lie about as far from the defect's middle and whose principal values match within about 5% of the largest, by symmetry or by chance. Its values are their mean, and its place, neighbours and axis are those of one of them. Only the defect's own atoms, those with the most spin and the most strongly coupled are given, and none that lies nearly as close to the defect's image in the next cell. The values are for one frozen structure, whose spin can be gathered on fewer atoms than ESR finds. A real centre that hops or tunnels between like distortions shows their average, and one on another of the host's sites may differ.", "approximate_point_group": "Cs", "shells": [{"nucleus": "⁷Li", "count": 2, "role": "the defect's own", "place_Å": "0.85 -1.46 0.00", "from_the_nearest_atom_with_the_most_spin_Å": 2.01, "neighbours": "4 O at 1.95 to 2.01 Å", "spin_on_each_atom": {"HSE06": -0.005, "DD-PBE0": -0.005, "r²SCAN": -0.005, "PBEsol": -0.004}, "spin_in_its_sphere_in_HSE06": {"p": -0.001}, "isotropic_a_MHz": {"HSE06": -3.13, "DD-PBE0": -3.15, "PBEsol": -2.53}, "axial_b_MHz": {"HSE06": 2.71, "DD-PBE0": 2.72, "r²SCAN": 2.46, "PBEsol": 2.01}, "principal_values_in_HSE06_MHz": [-6.29, -5.41, 2.29], "axis_of_b_in_HSE06": "0.04 1.00 0.05", "quadrupole_coupling_eQVzz/h_MHz": {"HSE06": -0.1, "DD-PBE0": -0.1, "r²SCAN": -0.08, "PBEsol": -0.06}}, {"nucleus": "¹⁷O", "count": 1, "role": "the one with the most spin in HSE06", "place_Å": "0.93 0.53 0.14", "neighbours": "1 Ga at 1.89 Å and 2 Li at 2.01 Å", "spin_on_each_atom": {"HSE06": 0.874, "DD-PBE0": 0.875, "r²SCAN": 0.809, "PBEsol": 0.669}, "spin_in_its_sphere_in_HSE06": {"s": 0.012, "p": 0.694}, "isotropic_a_MHz": {"HSE06": -45.1, "DD-PBE0": -44.9, "r²SCAN": -95.5, "PBEsol": -25.2}, "core's_part_of_a_in_HSE06_MHz": 110, "axial_b_MHz": {"HSE06": -130, "DD-PBE0": -130, "r²SCAN": -122, "PBEsol": -98.7}, "principal_values_in_HSE06_MHz": [-304, 85.6, 83.3], "axis_of_b_in_HSE06": "0.04 0.02 1.00", "quadrupole_coupling_eQVzz/h_MHz": {"HSE06": -15.0, "DD-PBE0": -15.1, "r²SCAN": -13.7, "PBEsol": -10.8}, "η_in_HSE06": 0.41}, {"nucleus": "⁶⁹Ga", "count": 1, "place_Å": "2.56 1.48 0.08", "from_the_nearest_atom_with_the_most_spin_Å": 1.89, "neighbours": "5 O at 1.88 to 2.12 Å", "spin_on_each_atom": {"HSE06": -0.011, "DD-PBE0": -0.011, "r²SCAN": -0.011, "PBEsol": -0.009}, "spin_in_its_sphere_in_HSE06": {"s": -0.006, "p": -0.011, "d": 0.001}, "isotropic_a_MHz": {"HSE06": -103, "DD-PBE0": -102, "r²SCAN": -103, "PBEsol": -97.1}, "axial_b_MHz": {"HSE06": -1.05, "DD-PBE0": -1.03, "r²SCAN": -1.26, "PBEsol": -0.8}, "principal_values_in_HSE06_MHz": [-105, -102, -102], "axis_of_b_in_HSE06": "0.85 0.49 -0.22", "quadrupole_coupling_eQVzz/h_MHz": {"HSE06": -6.58, "DD-PBE0": -6.61, "r²SCAN": -5.6, "PBEsol": -3.81}, "η_in_HSE06": 0.72}, {"nucleus": "⁶⁹Ga", "count": 1, "place_Å": "0.87 0.50 2.78", "from_the_nearest_atom_with_the_most_spin_Å": 2.64, "neighbours": "4 O at 1.84 to 1.86 Å", "spin_on_each_atom": {"HSE06": -0.003, "DD-PBE0": -0.003, "r²SCAN": -0.004, "PBEsol": -0.003}, "spin_in_its_sphere_in_HSE06": {"s": -0.002, "p": -0.004, "d": 0.001}, "isotropic_a_MHz": {"HSE06": -37.3, "DD-PBE0": -37.1, "r²SCAN": -38.8, "PBEsol": -27.2}, "axial_b_MHz": {"HSE06": -0.28, "DD-PBE0": -0.28, "r²SCAN": -0.33, "PBEsol": -0.09}, "principal_values_in_HSE06_MHz": [-37.8, -37.3, -36.7], "quadrupole_coupling_eQVzz/h_MHz": {"HSE06": -12.0, "DD-PBE0": -12.0, "r²SCAN": -11.4, "PBEsol": -10.8}, "η_in_HSE06": 0.82}, {"nucleus": "¹⁷O", "count": 1, "place_Å": "2.41 1.39 2.20", "from_the_nearest_atom_with_the_most_spin_Å": 2.67, "neighbours": "2 Ga at 1.86 to 2.12 Å and 2 Zn at 2.03 Å", "spin_on_each_atom": {"HSE06": 0.04, "DD-PBE0": 0.04, "r²SCAN": 0.048, "PBEsol": 0.056}, "spin_in_its_sphere_in_HSE06": {"s": 0.001, "p": 0.037}, "isotropic_a_MHz": {"HSE06": -5.46, "DD-PBE0": -5.41, "r²SCAN": -5.47, "PBEsol": -0.01}, "core's_part_of_a_in_HSE06_MHz": 6.22, "axial_b_MHz": {"HSE06": -7.73, "DD-PBE0": -7.71, "r²SCAN": -9.09, "PBEsol": -9.78}, "principal_values_in_HSE06_MHz": [-20.9, 2.39, 2.16], "axis_of_b_in_HSE06": "0.60 0.34 0.72", "quadrupole_coupling_eQVzz/h_MHz": {"HSE06": -2.74, "DD-PBE0": -2.74, "r²SCAN": -2.63, "PBEsol": -2.57}, "η_in_HSE06": 0.2}, {"nucleus": "¹¹⁵In", "count": 1, "place_Å": "0.84 0.48 -2.92", "from_the_nearest_atom_with_the_most_spin_Å": 3.06, "neighbours": "6 O at 2.14 to 2.26 Å", "spin_on_each_atom": {"HSE06": -0.002, "DD-PBE0": -0.002, "r²SCAN": -0.003, "PBEsol": -0.002}, "spin_in_its_sphere_in_HSE06": {"s": -0.001, "p": -0.002}, "isotropic_a_MHz": {"HSE06": -18.7, "DD-PBE0": -18.3, "r²SCAN": -14.7, "PBEsol": -9.97}, "axial_b_MHz": {"HSE06": -0.54, "DD-PBE0": -0.54, "r²SCAN": -0.58, "PBEsol": -0.15}, "principal_values_in_HSE06_MHz": [-19.8, -18.2, -18.2], "axis_of_b_in_HSE06": "0.14 0.08 0.99", "quadrupole_coupling_eQVzz/h_MHz": {"HSE06": 221, "DD-PBE0": 220, "r²SCAN": 210, "PBEsol": 213}, "η_in_HSE06": 0.56}, {"nucleus": "¹⁷O", "count": 2, "place_Å": "0.83 -1.43 -1.95", "from_the_nearest_atom_with_the_most_spin_Å": 2.87, "neighbours": "1 Li at 1.95 Å and 3 In at 2.12 to 2.14 Å", "spin_on_each_atom": {"HSE06": 0.021, "DD-PBE0": 0.021, "r²SCAN": 0.03, "PBEsol": 0.044}, "spin_in_its_sphere_in_HSE06": {"s": 0.001, "p": 0.018}, "isotropic_a_MHz": {"HSE06": -4.52, "DD-PBE0": -4.54, "r²SCAN": -5.92, "PBEsol": -2.95}, "core's_part_of_a_in_HSE06_MHz": 3.09, "axial_b_MHz": {"HSE06": -4.02, "DD-PBE0": -4.0, "r²SCAN": -5.58, "PBEsol": -7.17}, "principal_values_in_HSE06_MHz": [-12.6, -0.6, -0.38], "axis_of_b_in_HSE06": "0.03 0.74 0.67", "quadrupole_coupling_eQVzz/h_MHz": {"HSE06": 2.83, "DD-PBE0": 2.84, "r²SCAN": 2.76, "PBEsol": 2.53}, "η_in_HSE06": 0.12}, {"nucleus": "⁶⁷Zn", "count": 2, "place_Å": "2.55 3.35 2.65", "from_the_nearest_atom_with_the_most_spin_Å": 4.11, "neighbours": "4 O at 1.96 to 2.03 Å", "spin_on_each_atom": {"HSE06": 0.001, "DD-PBE0": 0.001, "r²SCAN": 0.002, "PBEsol": 0.004}, "spin_in_its_sphere_in_HSE06": {"d": 0.001}, "isotropic_a_MHz": {"HSE06": -1.13, "DD-PBE0": -1.1, "r²SCAN": -1.69, "PBEsol": -1.77}, "axial_b_MHz": {"HSE06": 0.19, "DD-PBE0": 0.19, "r²SCAN": 0.32, "PBEsol": 0.4}, "principal_values_in_HSE06_MHz": [-1.44, -1.2, -0.74], "axis_of_b_in_HSE06": "-0.10 0.97 0.20", "quadrupole_coupling_eQVzz/h_MHz": {"HSE06": -6.22, "DD-PBE0": -6.23, "r²SCAN": -6.31, "PBEsol": -6.41}, "η_in_HSE06": 0.63}], "agreement_between_methods": {"about": "Each is against HSE06. The overlap is 1 − Σ|s − s′|/Σ(|s| + |s′|) over all atoms, and is 1 where their spins are the same. The counts and the mean are over the shells above that have a principal value of 5 MHz or more in HSE06, and the mean is of the changes' sizes, in the principal value whose axis lies nearest to that of HSE06's largest. DD-PBE0 has nearly HSE06's share of exact exchange in this host, so their agreement is little test.", "DD-PBE0": {"overlap_of_the_atoms'_spins": 1.0, "shells_with_the_same_sign_of_a": "7 of 7", "same_strongest_shell": true, "mean_change_in_the_largest_principal_value_percent": 1}, "r²SCAN": {"overlap_of_the_atoms'_spins": 0.93, "shells_with_the_same_sign_of_a": "6 of 6", "same_strongest_shell": true, "mean_change_in_the_largest_principal_value_percent": 14}, "PBEsol": {"overlap_of_the_atoms'_spins": 0.8, "shells_with_the_same_sign_of_a": "7 of 7", "same_strongest_shell": true, "mean_change_in_the_largest_principal_value_percent": 24}}, "host_crystal": {"space_group": "P2/m", "primitive_cell_Å": ["6.6346 0.0248 0.0275", "-1.6479 2.8543 0.0000", "1.6985 0.9806 8.6074"], "supercell_matrix": [[-2, -3, 1], [0, 3, -1], [-1, -3, -1]], "nearest_image_Å": 13.2}, "run_times": ["a rough start in PBEsol or PBEsol+U, an HSE06 relaxation, and the couplings in HSE06 and then in the three other methods, in VASP (168 atoms): 6,826 s on 32 vCPUs (Intel Xeon)."]}